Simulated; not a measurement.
{"formula": "C8H11N9O5", "space_group": "P2_1/m", "property": "orbital make-up of the electronic states", "method": {"name": "r²SCAN+rVV10, with Löwdin's projections of the states", "program": "our DFT code", "known_error": "In our tests on 61 crystals, our DFT code and VASP agreed within 0.05 eV on a centre and 1 point on a share nine times in ten, but another choice of orbitals often changes a share by 10 to 60% of itself, and typically moves a centre by 0.1 eV, or by 0.3 for an early metal's d and 0.7 for a metal's p."}, "notes": ["Our DFT code projects the states on free atoms' orbitals, made orthogonal by Löwdin's method, and our own script averages over energy, so counts and shares are approximate.", "A shell's centre is the mean energy of the middle 80% of its filled states, over all its element's atoms, and its marks are the means around their 10% and 90% points. Its count includes its share of the bonds, so a formally empty shell has one too.", "What a shell has below the lowest energy that is counted, as in the 2s bands of N, O and F, is left out, so its count can be short.", "Energies are from the valence-band top, and states are counted down to −12 eV. A shell may have gaps between its marks, so its centre is a mean and needn't be a level. Weight in a distant band can pull a mark far out, and the centre too.", "The shares of the highest filled and the lowest empty state are means over any states that are degenerate with them. Those within 0.3 eV can differ, since a flatter band nearby can outweigh that state.", "The rest of the states lies in shells that aren't named, such as most elements' outer s, or in no orbital, as between the atoms.", "The remaining notes are on the crystal's structure and ground state.", "In a crystal of molecules, the gap in r²SCAN+rVV10 was typically 35 to 45% narrower than by G₀W₀ in our tests."], "structure": {"cell": {"a": 8.928, "b": 6.212, "c": 11.542, "beta": 94.45}, "sites": [["C", "2e", 0.0186, 0.25, 0.4208], ["C", "2e", 0.1236, 0.25, 0.21], ["C", "2e", 0.1765, 0.25, 0.095], ["C", "2e", 0.2175, 0.25, 0.3136], ["C", "2e", 0.797, 0.25, 0.4652], ["C", "2e", 0.9679, 0.25, 0.2128], ["C", "4f", 0.4427, 0.0527, 0.8186], ["H", "2e", -0.0118, 0.25, 0.801], ["H", "2e", 0.0065, 0.25, 0.6664], ["H", "2e", 0.2531, 0.25, 0.7977], ["H", "2e", 0.3384, 0.25, 0.3085], ["H", "2e", 0.337, 0.25, 0.9309], ["H", "4f", 0.3806, 0.5853, 0.8469], ["H", "4f", 0.4551, 0.0426, 0.7257], ["H", "4f", 0.4473, 0.5613, 0.1341], ["O", "2e", 0.0613, 0.25, 0.7431], ["O", "2e", 0.3113, 0.25, 0.0765], ["O", "2e", 0.5437, 0.25, 0.4863], ["O", "2e", 0.6987, 0.25, 0.6414], ["O", "2e", 0.8369, 0.25, 0.9317], ["N", "2e", 0.0713, 0.25, 0.0015], ["N", "2e", 0.168, 0.25, 0.4185], ["N", "2e", 0.3581, 0.25, 0.8431], ["N", "2e", 0.6694, 0.25, 0.5361], ["N", "2e", 0.7755, 0.25, 0.3508], ["N", "2e", 0.8665, 0.25, 0.1223], ["N", "2e", 0.9188, 0.25, 0.3223], ["N", "2e", 0.9271, 0.25, 0.0196], ["N", "2e", 0.938, 0.25, 0.5134]], "relaxed_in": "r²SCAN+rVV10", "starting_structure": "a measured one from the Crystallography Open Database"}, "values": {"filled_shells": {"C 2p": {"electrons_per_atom": 2.4, "centre_eV": -5.08, "lower_mark_eV": -9.1, "upper_mark_eV": -1.6}, "H 1s": {"electrons_per_atom": 0.6, "centre_eV": -5.17, "lower_mark_eV": -9.8, "upper_mark_eV": -2.7}, "O 2p": {"electrons_per_atom": 4.6, "centre_eV": -3.08, "lower_mark_eV": -7.6, "upper_mark_eV": -0.7}, "N 2p": {"electrons_per_atom": 3.0, "centre_eV": -4.76, "lower_mark_eV": -9.3, "upper_mark_eV": -0.8}}, "shares_within_0.3_eV_of_the_valence_band_top_percent": {"N 2p": 48, "O 2p": 30, "C 2p": 20, "the rest": 2}, "shares_within_0.3_eV_of_the_conduction_band_bottom_percent": {"N 2p": 43, "O 2p": 42, "C 2p": 12, "the rest": 3}, "shares_of_the_highest_filled_state_percent": {"N 2p": 48, "C 2p": 26, "O 2p": 24, "the rest": 1}, "shares_of_the_lowest_empty_state_percent": {"N 2p": 43, "O 2p": 40, "C 2p": 14, "the rest": 3}}, "ground_state": {"method": "r²SCAN+rVV10", "program": "our DFT code", "energy_above_hull_meV_per_atom": 374, "magnetic_order": "none"}, "notes_on_the_results": {"notes": ["The remaining notes are on the crystal's structure and ground state.", "Its volume ends 9% smaller than in the measured structure from which it began. The calculation leaves out thermal and zero-point expansion."]}, "run_times": {"this_property": ["Our DFT code, r²SCAN+rVV10 single point with density of states (66 atoms, 36 k-points, 315-point k-mesh for the density of states): 2.9 min on 16 vCPUs (Intel Xeon)."]}}